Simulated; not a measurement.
{"formula": "Zn2In3Ga4", "space_group": "C2/m", "property": "electric field gradients and quadrupole couplings", "method": {"name": "r²SCAN", "program": "dft", "known_error": "In our tests on 74 crystals, 83 quadrupole couplings of various elements lay typically 10% from the measured ones, and within 25% four times in five, though small ones can be far off."}, "notes": ["The gradients are for atoms at rest. Vzz is the tensor's principal value of largest size. A coupling is the size of eQVzz/h, for the isotope's tabulated quadrupole moment Q (Stone, IAEA, INDC(NDS)-0833, 2021). A site's number counts its element's sites in the structure's order.", "Spin–orbit coupling is left out, which can move the gradients at and beside In. In our tests it moved some heavy elements' by next to nothing, and Bi's in Bi₂Se₃ by over half.", "At Zn, In1 and In2, a coarser mesh of k-points may change the gradient by up to a quarter, or by 0.04 × 10²¹ V/m² where it is small."], "values": {"sites": {"Zn": {"Vzz_1e21_V_per_m2": 3.55, "asymmetry": 0.59, "isotope": "67Zn", "quadrupole_coupling_size_MHz": 10.5, "highest_NQR_line_MHz": 2.97}, "In1": {"Vzz_1e21_V_per_m2": 8.81, "asymmetry": 0.76, "isotope": "115In", "quadrupole_coupling_size_MHz": 164, "highest_NQR_line_MHz": 26.1}, "In2": {"Vzz_1e21_V_per_m2": 3.56, "asymmetry": 0.24, "isotope": "115In", "quadrupole_coupling_size_MHz": 66.5, "highest_NQR_line_MHz": 11.0}, "Ga1": {"Vzz_1e21_V_per_m2": 1.88, "asymmetry": 0.41, "Vzz_axis": "at 66° to its shortest bond (to Zn)", "isotope": "69Ga", "quadrupole_coupling_size_MHz": 7.78, "highest_NQR_line_MHz": 4.0}, "Ga2": {"Vzz_1e21_V_per_m2": 3.63, "asymmetry": 0.63, "Vzz_axis": "towards a neighbouring Ga", "isotope": "69Ga", "quadrupole_coupling_size_MHz": 15.0, "highest_NQR_line_MHz": 7.98}}}, "structure": {"cell": {"a": 11.468, "b": 4.102, "c": 8.413, "beta": 110.43}, "sites": [["Zn", "4i", 0.3995, 0, 0.7388], ["In", "2a", 0, 0, 0], ["In", "4i", 0.3096, 0, 0.3798], ["Ga", "4i", 0.0104, 0, 0.66], ["Ga", "4i", 0.2462, 0, 0.9012]], "relaxed_in": "r²SCAN", "starting_structure": "a calculated one from the Alexandria database"}, "ground_state": {"method": "r²SCAN", "program": "dft", "energy_above_hull_meV_per_atom": 83, "magnetic_order": "none"}, "notes_on_the_results": {"notes": ["By Löwdin's projections, Ga1's p orbital along the axis of Vzz holds 0.70 electrons, and the two across it 0.78 each on average; Ga2's p orbital along the axis of Vzz holds 0.63 electrons, and the two across it 0.74 each on average. These counts move charge from anions to cations, so they compare only between sites with like neighbours, and to about 0.03 electron. In our tests an imbalance of under 0.2 electron followed the gradient poorly."]}, "run_times": {"this_property": ["r²SCAN single point with electric field gradients, 2 runs (9 atoms): 22 s (1,152 k-points) and 39 s (2,160 k-points) on 16 vCPUs (AMD EPYC).", "r²SCAN single point (9 atoms, 480 k-points): 14 s on 16 vCPUs (AMD EPYC).", "Together these used 20 vCPU-minutes."]}}